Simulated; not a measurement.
{"formula": "Mg2Fe3Ge4", "space_group": "Fmmm", "property": "electric field gradients and quadrupole couplings", "method": {"name": "r²SCAN", "program": "dft", "known_error": "In our tests on 74 crystals, none a known magnet or with a U, 83 quadrupole couplings lay typically 10% from the measured ones, but small ones can be far off, and in four salts with nearly degenerate d orbitals Fe's Mössbauer splittings were mostly 1.6 to 3 times too large."}, "notes": ["The gradients are for atoms at rest. Vzz is the tensor's principal value of largest size. A coupling is the size of eQVzz/h, for the isotope's tabulated quadrupole moment Q (Stone, IAEA, INDC(NDS)-0833, 2021). A site's number counts its element's sites in the structure's order.", "The gradients are those of the magnetic state, whose order, uneven filling of the orbitals or slight distortion can give a site a gradient or an asymmetry that the structure's symmetry forbids. Where it makes a site's atoms differ, the largest is given. An NQR line leaves out the hyperfine field of that order, which would split it.", "The remaining notes are on the crystal's structure and ground state.", "r²SCAN puts the magnetic metals Cr, Fe and Co too low in energy beside many of their compounds, so one that has been made can seem unstable, most of all where that element is among its competing phases.", "r²SCAN can give a metal moments that are too large, or that the real one lacks, and can choose the wrong order."], "caution": "Some of these results are doubtful; see the notes after them.", "values": {"sites": {"Mg": {"Vzz_1e21_V_per_m2": -0.61, "asymmetry": 0.91, "Vzz_axis": "along b (towards a neighbouring Ge)", "isotope": "25Mg", "quadrupole_coupling_size_MHz": 2.92, "highest_NQR_line_MHz": 0.785}, "Fe1": {"Vzz_1e21_V_per_m2": -4.71, "asymmetry": 0.77}, "Fe2": {"Vzz_1e21_V_per_m2": -3.64, "asymmetry": 0.66}, "Ge": {"Vzz_1e21_V_per_m2": -10.5, "asymmetry": 0.16, "isotope": "73Ge", "quadrupole_coupling_size_MHz": 49.9, "highest_NQR_line_MHz": 8.29}}}, "structure": {"cell": {"a": 5.29, "b": 8.882, "c": 12.047}, "sites": [["Mg", "8i", 0, 0, 0.3788], ["Fe", "4a", 0, 0, 0], ["Fe", "8e", 0.25, 0.25, 0], ["Ge", "16m", 0, 0.1725, 0.1599]], "relaxed_in": "r²SCAN", "starting_structure": "a calculated one from the Alexandria database"}, "ground_state": {"method": "r²SCAN", "program": "dft", "energy_above_hull_meV_per_atom": 153, "magnetic_order": "antiferromagnetic"}, "notes_on_the_results": {"notes": ["At Fe1, Fe2 and Ge, a coarser mesh of k-points may change the gradient by up to a quarter, or by 0.04 × 10²¹ V/m² where it is small.", "Where the asymmetry is near 1, Vzz's sign and axis say little."]}, "run_times": {"this_property": ["r²SCAN single point with electric field gradients, 2 runs (18 atoms, spin-polarised): 33 s (384 k-points) and 59 s (720 k-points) on 16 vCPUs (AMD EPYC)."]}}